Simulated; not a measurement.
{"formula": "Tl3Ce2YSe6", "space_group": "C2/m", "property": "Bader charges", "method": {"name": "r²SCAN+rVV10, with Bader's analysis of the density", "program": "our DFT code", "known_error": "In our tests on over 100 crystals, our DFT code's and VASP's mean charges of an element differed by 0.01 e in the median, and by about 0.3 e at most, in perchlorates, where our DFT code's match a calculation with all the electrons."}, "notes": ["A Bader charge is not an oxidation state: in a salt it's usually smaller, and in an alloy it also counts how the atoms share the space.", "Our own script averages the atoms' charges, and gives any maximum of the density on a bond between two like atoms of a non-metal or metalloid to those atoms.", "The values leave out spin–orbit coupling.", "The remaining notes are on the crystal's structure and ground state.", "r²SCAN leaves the 4f electron of trivalent Ce at the Fermi level, which can make an insulator a metal. A partly filled 4f shell has several states in r²SCAN, and a calculation can end in one that is up to 0.1 eV per atom above the lowest.", "The ground state leaves out spin–orbit coupling, which may narrow or close its gap.", "r²SCAN+rVV10 can choose the wrong magnetic order, or give one to a crystal that really has none."], "caution": "The crystal's structure or ground state is in some doubt; see the notes after the results.", "values": {"mean_charges_e": {"Tl": 0.56, "Ce": 1.79, "Y": 1.95, "Se": -1.2}, "mean_basin_volumes_Å3": {"Tl": 31.4, "Ce": 21.3, "Y": 15.5, "Se": 35.0}}, "structure": {"cell": {"a": 7.399, "b": 12.809, "c": 8.031, "beta": 107.88}, "sites": [["Tl", "2a", 0, 0, 0], ["Tl", "4g", 0, 0.3317, 0], ["Ce", "4h", 0, 0.1665, 0.5], ["Y", "2d", 0, 0.5, 0.5], ["Se", "4i", 0.2471, 0, 0.7125], ["Se", "8j", 0.2318, 0.3381, 0.7097]], "relaxed_in": "r²SCAN+rVV10", "starting_structure": "a calculated one from the Alexandria database"}, "ground_state": {"method": "r²SCAN+rVV10", "program": "our DFT code", "energy_above_hull_meV_per_atom": 3, "magnetic_order": "ferromagnetic", "kind_of_order_is_decided_in_this_method": false}, "notes_on_the_results": {"notes": ["The remaining notes are on the crystal's structure and ground state.", "The magnetic order is undecided, since the lowest states are too close to rank with confidence.", "The magnetic order is in doubt, since the runs that ranked the orders may have filled the orbitals differently.", "Beside the open 4f shell of trivalent Ce, the gap in r²SCAN+rVV10 usually opens at the 4f levels, and one of this size was typically a third of HSE06's in our tests."]}, "run_times": {"this_property": ["Our DFT code, r²SCAN+rVV10 single point with Bader charges (12 atoms, 5×5×5 k-mesh, spin-polarised): 4.0 min on 16 vCPUs (AMD EPYC)."]}}